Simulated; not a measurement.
{"formula": "Ta2V4Ga3N3", "space_group": "C2/c", "property": "plasma frequency and Fermi velocity", "method": {"name": "r²SCAN", "program": "The DFT code and BoltzTraP2 26.3.1", "known_error": "In our tests on 28 metals, its plasma frequencies missed the measured ones by 13% in the median and were mostly too high, most of all in the magnets Fe and FeSn, at 1.7 and 2.6 times the measured."}, "notes": ["BoltzTraP2 interpolated the bands from 1469 irreducible k-points. The sums over the Fermi surface are at 300 K, without spin–orbit coupling. The plasma frequency is Drude's, unscreened. All electrons are taken to have one mean free path λ, which isn't calculated. Correlations that make electrons heavier are left out.", "These are the figures of the magnetic order that is given, and can change much with that order."], "caution": "The crystal's structure or ground state is in some doubt; see the notes after the results.", "structure": {"cell": {"a": 8.977, "b": 5.185, "c": 13.1, "beta": 103.3}, "sites": [["Ta", "8f", 0.0512, 0.0848, 0.899], ["V", "8f", 0.1106, 0.4204, 0.0807], ["V", "8f", 0.2212, 0.415, 0.4192], ["Ga", "4e", 0, 0.5251, 0.25], ["Ga", "8f", 0.195, 0.1121, 0.2491], ["N", "4c", 0.25, 0.25, 0], ["N", "8f", 0.0806, 0.2416, 0.5]], "relaxed_in": "r²SCAN", "starting_structure": "a calculated one from the Open Quantum Materials Database"}, "values": {"plasma_frequency_eV": 2.64, "rms_fermi_velocity_1e5_m_per_s": 2.79, "resistivity_times_mean_free_path_1e-16_ohm_m2": 21.3, "lowest_plasma_frequency_eV": 1.47, "highest_plasma_frequency_eV": 3.12, "resistivity_times_mean_free_path_along_best_axis_1e-16_ohm_m2": 15.7, "resistivity_times_mean_free_path_along_worst_axis_1e-16_ohm_m2": 54.7}, "ground_state": {"method": "r²SCAN", "program": "dft", "energy_above_hull_meV_per_atom": 52, "magnetic_order": "antiferromagnetic"}, "notes_on_the_results": {"notes": ["The plasma frequency is 3.12 eV at 2° from a, 3.00 along b and 1.47 at 2° from the normal to the ab plane, with a root mean square of 2.64. On their own k-mesh, these sums have 0.42 states per eV and atom at the Fermi level.", "The resistivity times λ is 15.7 × 10⁻¹⁶ Ω m² at 2° from a, 17.1 along b and 54.7 at 2° from the normal to the ab plane, with a harmonic mean of 21.3.", "The remaining notes are on the crystal's structure and ground state.", "Only some starts reach its moments, and DFT often gives such a metal moments that the real one lacks, so this one's may not be real."]}, "run_times": {"this_property": ["r²SCAN single point with band energies, 9 runs (24 atoms, 300 k-points, spin-polarised): from 97 s (bands at 201 k-points) to 7.3 min (bands at 524 k-points) on 16 vCPUs, summing to 44 min.", "BoltzTraP2, band interpolation and Boltzmann transport, 4 runs (24 atoms, 24 bands): from 4 s (70 irreducible k-points) to 14 s (1,469 irreducible k-points) on 4 vCPUs (AMD EPYC), summing to 29 s.", "Together these used 12 vCPU-hours."]}}